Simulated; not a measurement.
{"formula": "Nb5Se8", "space_group": "P6_3/mmc", "property": "electric field gradients and quadrupole couplings", "method": {"name": "r²SCAN", "program": "dft", "known_error": "In our tests on 74 crystals, none a known magnet or with a U, 83 quadrupole couplings lay typically 10% from the measured ones, but small ones can be far off, and in four salts with nearly degenerate d orbitals Fe's Mössbauer splittings were mostly 1.6 to 3 times too large."}, "notes": ["The gradients are for atoms at rest. Vzz is the tensor's principal value of largest size. A coupling is the size of eQVzz/h, for the isotope's tabulated quadrupole moment Q (Stone, IAEA, INDC(NDS)-0833, 2021). A site's number counts its element's sites in the structure's order.", "The gradients are those of the magnetic state, whose order, uneven filling of the orbitals or slight distortion can give a site a gradient or an asymmetry that the structure's symmetry forbids. Where it makes a site's atoms differ, the largest is given. An NQR line leaves out the hyperfine field of that order, which would split it.", "The remaining notes are on the crystal's structure and ground state.", "r²SCAN can give a metal moments that are too large, or that the real one lacks, and can choose the wrong order."], "caution": "Some of these results are doubtful; see the notes after them.", "structure": {"cell": {"a": 6.977, "c": 13.227}, "sites": [["Nb", "2a", 0, 0, 0], ["Nb", "2b", 0, 0, 0.25], ["Nb", "6h", 0.4931, 0.9862, 0.25], ["Se", "4f", "1/3", "2/3", 0.121], ["Se", "12k", 0.1682, 0.3364, 0.6251]], "relaxed_in": "r²SCAN", "starting_structure": "a guess, made by putting other elements into another crystal's structure, and relaxing or resizing it with learned potentials"}, "values": {"sites": {"Nb1": {"Vzz_1e21_V_per_m2": 0.42, "asymmetry": 0.01, "Vzz_axis": "along c", "isotope": "93Nb", "quadrupole_coupling_size_MHz": 3.25, "highest_NQR_line_MHz": 0.542}, "Nb2": {"Vzz_1e21_V_per_m2": -4.27, "asymmetry": 0.0, "Vzz_axis": "along c", "isotope": "93Nb", "quadrupole_coupling_size_MHz": 33.1, "highest_NQR_line_MHz": 5.51}, "Nb3": {"Vzz_1e21_V_per_m2": -4.48, "asymmetry": 0.08, "Vzz_axis": "along c", "isotope": "93Nb", "quadrupole_coupling_size_MHz": 34.7, "highest_NQR_line_MHz": 5.78}, "Se1": {"Vzz_1e21_V_per_m2": -6.06, "asymmetry": 0.0}, "Se2": {"Vzz_1e21_V_per_m2": 2.6, "asymmetry": 0.43}}}, "ground_state": {"method": "r²SCAN", "program": "dft", "energy_above_hull_meV_per_atom": 0, "magnetic_order": "ferromagnetic"}, "notes_on_the_results": {"notes": ["At Nb1, a coarser mesh of k-points changes the gradient by 9%.", "By Löwdin's projections, Nb1's d orbitals hold 4.10 electrons, and dxy + dx²−y² − (dxz + dyz)/2 − dz² is +0.10, with z along the axis of Vzz; Nb2's d orbitals hold 4.22 electrons, and dxy + dx²−y² − (dxz + dyz)/2 − dz² is −0.04, with z along the axis of Vzz; Nb3's d orbitals hold 4.24 electrons, and dxy + dx²−y² − (dxz + dyz)/2 − dz² is −0.01, with z along the axis of Vzz. These counts move charge from anions to cations, so they compare only between sites with like neighbours, and to about 0.03 electron. A positive imbalance makes Vzz more positive, but uneven p orbitals, which aren't counted, often outweigh it.", "At Se1 and Se2, a coarser mesh of k-points may change the gradient by up to a quarter, or by 0.04 × 10²¹ V/m² where it is small."]}, "run_times": {"this_property": ["r²SCAN single point with electric field gradients, 2 runs (26 atoms, spin-polarised): 90 s (108 k-points) and 92 s (180 k-points) on 16 vCPUs (AMD EPYC).", "r²SCAN single point (26 atoms, 180 k-points, spin-polarised): 1.8 min on 16 vCPUs (AMD EPYC).", "Together these used 78 vCPU-minutes."]}}